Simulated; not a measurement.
{"formula": "K3LiNp2S6", "space_group": "C2/m", "property": "electric field gradients and quadrupole couplings", "method": {"name": "r²SCAN+rVV10", "program": "dft", "known_error": "In our tests on 74 crystals, none a known magnet or with a U, 83 quadrupole couplings lay typically 10% from the measured ones, but small ones can be far off, and in four salts with nearly degenerate d orbitals Fe's Mössbauer splittings were mostly 1.6 to 3 times too large."}, "notes": ["The gradients are for atoms at rest. Vzz is the tensor's principal value of largest size. A coupling is the size of eQVzz/h, for the isotope's tabulated quadrupole moment Q (Stone, IAEA, INDC(NDS)-0833, 2021). A site's number counts its element's sites in the structure's order.", "Spin–orbit coupling is left out, which can move the gradients at and beside Np. In our tests it moved some heavy elements' by next to nothing, and Bi's in Bi₂Se₃ by over half.", "The gradients are those of the magnetic state, whose order, uneven filling of the orbitals or slight distortion can give a site a gradient or an asymmetry that the structure's symmetry forbids. Where it makes a site's atoms differ, the largest is given. An NQR line leaves out the hyperfine field of that order, which would split it.", "The remaining notes are on the crystal's structure and ground state.", "A partly filled 5f shell has several states in r²SCAN, and a calculation can end in one that is up to 0.1 eV per atom above the lowest, with another gap and another ranking of the magnetic orders.", "The ground state's moments on neptunium are the spins alone, without the orbital moments that spin–orbit coupling brings. The real moments on neptunium, and their order, may be quite different, or they may vanish.", "r²SCAN puts the filled 5f levels of neptunium too high and the empty ones too low, so the real gap may be much wider than r²SCAN's.", "With spin–orbit coupling a gap in r²SCAN+rVV10 is usually too narrow, so it needn't be nearer the real one than the gap without.", "r²SCAN+rVV10 can choose the wrong magnetic order, or give one to a crystal that really has none."], "values": {"sites": {"K1": {"Vzz_1e21_V_per_m2": -2.21, "asymmetry": 0.01, "isotope": "39K", "quadrupole_coupling_size_MHz": 3.22, "highest_NQR_line_MHz": 1.61}, "K2": {"Vzz_1e21_V_per_m2": -2.01, "asymmetry": 0.08, "isotope": "39K", "quadrupole_coupling_size_MHz": 2.93, "highest_NQR_line_MHz": 1.47}, "Li": {"Vzz_1e21_V_per_m2": 0.031, "asymmetry": 0.34, "Vzz_axis": "at 65° to its shortest bond (to S)", "isotope": "7Li", "quadrupole_coupling_size_MHz": 0.03, "highest_NQR_line_MHz": 0.015}, "Np": {"Vzz_1e21_V_per_m2": null}, "S1": {"Vzz_1e21_V_per_m2": 0.35, "asymmetry": 0.53, "isotope": "33S", "quadrupole_coupling_size_MHz": 0.595, "highest_NQR_line_MHz": 0.311}, "S2": {"Vzz_1e21_V_per_m2": 0.25, "asymmetry": 0.53, "isotope": "33S", "quadrupole_coupling_size_MHz": 0.423, "highest_NQR_line_MHz": 0.221}}}, "structure": {"cell": {"a": 6.981, "b": 12.101, "c": 7.578, "beta": 107.7}, "sites": [["K", "2a", 0, 0, 0], ["K", "4g", 0, 0.341, 0], ["Li", "2d", 0, 0.5, 0.5], ["Np", "4h", 0, 0.1672, 0.5], ["S", "4i", 0.2211, 0, 0.6996], ["S", "8j", 0.2418, 0.3259, 0.704]], "relaxed_in": "r²SCAN+rVV10", "starting_structure": "a calculated one from the Alexandria database"}, "ground_state": {"method": "r²SCAN+rVV10", "program": "dft", "energy_above_hull_meV_per_atom": 1, "magnetic_order": "antiferromagnetic"}, "notes_on_the_results": {"notes": ["In 10²¹ V/m², Vzz comes out as +12.2 (asymmetry 0.09) at Np. That isn't given as a value, since the f shell may be partly filled, and this calculation can't be relied on for which of its orbitals are filled."]}, "run_times": {"this_property": ["r²SCAN+rVV10 single point with electric field gradients (24 atoms, 90 k-points, spin-polarised): 7.0 min on 16 vCPUs (AMD EPYC)."]}}